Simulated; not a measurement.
{"formula": "MnTi2(PO4)3", "space_group": "R-3c", "property": "electric field gradients and quadrupole couplings", "method": {"name": "r²SCAN+U (U = 1.7 eV on Mn and 1.4 eV on Ti)", "program": "dft", "known_error": "In our tests on 74 crystals, none a known magnet or with a U, 83 quadrupole couplings lay typically 10% from the measured ones, but small ones can be far off, and in four salts with nearly degenerate d orbitals Fe's Mössbauer splittings were mostly 1.6 to 3 times too large."}, "notes": ["The gradients are for atoms at rest. Vzz is the tensor's principal value of largest size. A coupling is the size of eQVzz/h, for the isotope's tabulated quadrupole moment Q (Stone, IAEA, INDC(NDS)-0833, 2021). A site's number counts its element's sites in the structure's order.", "The gradients are those of the magnetic state, whose order, uneven filling of the orbitals or slight distortion can give a site a gradient or an asymmetry that the structure's symmetry forbids. Where it makes a site's atoms differ, the largest is given. An NQR line leaves out the hyperfine field of that order, which would split it.", "The remaining notes are on the crystal's structure and ground state.", "In our tests on oxides, the gap in r²SCAN with a U missed measured ones by 0.5 eV on average, and was about as often too wide as too narrow.", "r²SCAN+U can choose the wrong magnetic order, or give one to a crystal that really has none."], "caution": "The crystal's structure or ground state is in some doubt; see the notes after the results.", "values": {"sites": {"Mn": {"Vzz_1e21_V_per_m2": -3.62, "asymmetry": 0.0, "Vzz_axis": "along c", "isotope": "55Mn", "quadrupole_coupling_size_MHz": 28.9, "highest_NQR_line_MHz": 8.66}, "Ti": {"Vzz_1e21_V_per_m2": -4.44, "asymmetry": 0.0, "isotope": "49Ti", "quadrupole_coupling_size_MHz": 26.5, "highest_NQR_line_MHz": 5.69}, "P": {"Vzz_1e21_V_per_m2": 0.85, "asymmetry": 0.75}, "O1": {"Vzz_1e21_V_per_m2": 9.59, "asymmetry": 0.05, "isotope": "17O", "quadrupole_coupling_size_MHz": 5.94, "highest_NQR_line_MHz": 1.78}, "O2": {"Vzz_1e21_V_per_m2": 9.41, "asymmetry": 0.55, "isotope": "17O", "quadrupole_coupling_size_MHz": 5.82, "highest_NQR_line_MHz": 1.66}}}, "structure": {"cell": {"a": 8.623, "c": 20.936}, "sites": [["Mn", "6b", 0, 0, 0], ["Ti", "12c", 0, 0, 0.1445], ["P", "18e", 0.2934, 0, 0.25], ["O", "36f", -0.003, 0.1914, 0.1901], ["O", "36f", 0.0196, 0.1856, 0.9219]], "relaxed_in": "r²SCAN+U (U = 1.7 eV on Mn and 1.4 eV on Ti)", "starting_structure": "a calculated one from the Materials Project"}, "ground_state": {"method": "r²SCAN+U", "program": "dft", "energy_above_hull_meV_per_atom": 1, "magnetic_order": "ferrimagnetic", "kind_of_order_is_decided_in_this_method": false}, "notes_on_the_results": {"notes": ["By Löwdin's projections, Mn's d orbitals hold 5.17 electrons, and dxy + dx²−y² − (dxz + dyz)/2 − dz² is −0.02, with z along the axis of Vzz. These counts move charge from anions to cations, so they compare only between sites with like neighbours, and to about 0.03 electron. A positive imbalance makes Vzz more positive, but uneven p orbitals, which aren't counted, often outweigh it.", "The remaining notes are on the crystal's structure and ground state.", "The magnetic order is undecided, since the lowest states are too close to rank with confidence.", "The electrons with a U may settle in several states, and this is the lowest that a search found in this cell."]}, "run_times": {"this_property": ["r²SCAN+U single point with electric field gradients (36 atoms, 108 k-points, spin-polarised): 36 s on 16 vCPUs (AMD EPYC).", "r²SCAN+U single point (36 atoms, 108 k-points, spin-polarised): 40 s on 16 vCPUs (AMD EPYC).", "Together these used 20 vCPU-minutes."]}}